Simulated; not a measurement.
{"formula": "AgMnSe2", "space_group": "Pm", "property": "band gap", "method": {"name": "HSE06, without phonons or spin–orbit coupling", "program": "dft", "known_error": "In our tests on 44 magnetic insulators of 3d metals, HSE06 missed the measured gap, mostly an edge of absorption, by 0.7 eV on average, and was usually too wide."}, "notes": ["The least direct gap is taken within one spin.", "HSE06's band edges were sought on its k-mesh, at points where the ground state's bands lie at or near their edges, and where its own levels pointed to a narrower gap. So a place that symmetry doesn't fix is usually taken from those bands, and is only rough.", "HSE06 can hold up moments and open a false gap in a compound that is really a metal, as many with one d electron or a mixed valence are.", "Coordinates of k are in the reciprocal axes of the conventional cell.", "The remaining notes are on the crystal's structure and ground state.", "r²SCAN can choose the wrong magnetic order, or give one to a crystal that really has none."], "caution": "The crystal's structure or ground state is in some doubt; see the notes after the results.", "values": {"band_gap_eV": 0.61, "gap_type": "indirect", "valence_top_at": "Γ", "conduction_bottom_at": "near k = (0, 0.22, 0.5)", "least_direct_gap_eV": 1.06, "least_direct_gap_at": "near k = (0.5, 0.24, −0.01)"}, "structure": {"cell": {"a": 6.33, "b": 3.537, "c": 8.003, "beta": 100.76}, "sites": [["Ag", "1a", 0, 0, 0], ["Ag", "1b", 0.3753, 0.5, 0.1438], ["Mn", "1a", 0.0455, 0, 0.375], ["Mn", "1b", 0.1362, 0.5, 0.7275], ["Se", "1a", 0.381, 0, 0.8779], ["Se", "1a", 0.8633, 0, 0.6441], ["Se", "1b", 0.3188, 0.5, 0.4606], ["Se", "1b", 0.8234, 0.5, 0.2014]], "relaxed_in": "r²SCAN", "starting_structure": "a calculated one from the Alexandria database"}, "ground_state": {"method": "r²SCAN", "program": "dft", "energy_above_hull_meV_per_atom": 37, "band_gap_eV": 0.26, "magnetic_order": "ferrimagnetic"}, "notes_on_the_results": {"notes": ["Both edges belong to the spin of the positive moments.", "The remaining notes are on the crystal's structure and ground state.", "Another structure of this formula, one built by analogy with a form of AgCrSe₂, in space group R3m, lies 7 meV per atom below the crystal.", "Its opposed Mn moments are equal, as in an antiferromagnet, and it counts as ferrimagnetic only because no symmetry relates their sites.", "Calculated moments can open a gap as narrow as this crystal's in one that is really a metal, as r²SCAN's do in TaSe₂, though a real gap may also be wider."]}, "run_times": {"this_property": ["HSE06 single point with band energies, 2 runs (8 atoms, 50 k-points, bands at 10 k-points, spin-polarised): 43 to 70 s each on 16 vCPUs.", "PBEsol+U single point, 2 runs (8 atoms, 18 k-points, spin-polarised): 14 to 16 s each on 4 vCPUs (Intel Xeon).", "PBEsol+U search for the lowest filling of the orbitals (8 atoms, 18 k-points, spin-polarised, light settings): 22 s on 4 vCPUs (Intel Xeon).", "Together these used 34 vCPU-minutes."]}}